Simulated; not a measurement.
{"formula": "Na6PbBr8", "space_group": "Fm-3m", "property": "effective masses", "method": {"name": "r²SCAN+rVV10 without spin–orbit coupling or phonons, as the bare bands' conductivity masses, averaged over each edge's carriers at 300 K", "program": "The DFT code and BoltzTraP2 26.3.1", "known_error": "Without spin–orbit coupling, masses in compounds of Tl, Pb, Bi, Po or At can be far off, and in our tests on two lead chalcogenides were about four times the measured ones or more."}, "notes": ["The distance to the next band is the least at one k-point, among the states within 0.1 eV of the edge.", "Spin–orbit coupling on its heavy atoms can change the masses markedly.", "The remaining notes are on the crystal's structure and ground state.", "Without spin–orbit coupling, the gap in r²SCAN+rVV10 of a halide of Tl or Pb is typically about 10% too narrow.", "With spin–orbit coupling a gap in r²SCAN+rVV10 is usually too narrow, so it needn't be nearer the real one than the gap without."], "caution": "Some of these results are doubtful; see the notes after them.", "values": {"electron_mass_mₑ": 0.66, "electron_density_of_states_mass_mₑ": 1.9, "effective_density_of_conduction_states_at_300_K_per_cm3": 6.8e+19, "conduction_bottom_at": "L", "distance_to_the_next_conduction_band_eV": 0.38, "hole_mass_mₑ": 2.2, "hole_density_of_states_mass_mₑ": 8.2, "effective_density_of_valence_states_at_300_K_per_cm3": 5.9e+20, "valence_top_at": "X", "distance_to_the_next_valence_band_eV": 0.88}, "structure": {"cell": {"a": 11.863}, "sites": [["Na", "24d", 0, 0.25, 0.25], ["Pb", "4a", 0, 0, 0], ["Br", "8c", 0.25, 0.25, 0.25], ["Br", "24e", 0.2538, 0, 0]], "relaxed_in": "r²SCAN+rVV10", "starting_structure": "a calculated one from the Alexandria database"}, "ground_state": {"method": "r²SCAN+rVV10", "program": "dft", "energy_above_hull_meV_per_atom": 13, "magnetic_order": "none"}, "notes_on_the_results": {"notes": ["With spin–orbit coupling the conduction bottom is at Γ, so the electrons' masses may differ from these."]}, "run_times": {"this_property": ["r²SCAN+rVV10 single point with band energies, 2 runs (15 atoms, 3×3×3 k-mesh): 5 s (bands at 10 k-points) and 8 s (bands at 1 k-point) on 4 vCPUs (AMD EPYC).", "r²SCAN+rVV10 single point with band energies, 4 runs (15 atoms, 3×3×3 k-mesh): from 6 s (bands at 199 k-points) to 24 s (bands at 320 k-points) on 16 vCPUs, summing to 57 s.", "BoltzTraP2, band interpolation and Boltzmann transport (15 atoms, 5 bands, 246 irreducible k-points): 4 s on 4 vCPUs (AMD EPYC).", "Together these used 16 vCPU-minutes."]}}